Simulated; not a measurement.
{"formula": "CsLuZnTe2Se", "space_group": "Cmcm", "property": "orbital make-up of the electronic states", "method": {"name": "r²SCAN+rVV10, with Löwdin's projections of the states", "program": "our DFT code", "known_error": "In our tests on 61 crystals, our DFT code and VASP agreed within 0.05 eV on a centre and 1 point on a share nine times in ten, but another choice of orbitals often changes a share by 10 to 60% of itself, and typically moves a centre by 0.1 eV, or by 0.3 for an early metal's d and 0.7 for a metal's p."}, "notes": ["Our DFT code projects the states on free atoms' orbitals, made orthogonal by Löwdin's method, and our own script averages over energy, so counts and shares are approximate.", "A shell's centre is the mean energy of the middle 80% of its filled states, over all its element's atoms, and its marks are the means around their 10% and 90% points. Its count includes its share of the bonds, so a formally empty shell has one too.", "In our tests against measurement (in arXiv:1505.05245 and arXiv:2007.11150), r²SCAN put the d states of Zn and Cd 1.6 to 3.2 eV too high.", "The shares of the highest filled and the lowest empty state are means over any states that are degenerate with them. Those within 0.3 eV can differ, since a flatter band nearby can outweigh that state.", "The rest of the states lies in shells that aren't named, such as most elements' outer s, or in no orbital, as between the atoms. At the lowest empty state it is so large that the named shells are a poor description. Most metals' empty p shells aren't projected on, so their neighbours' counts and shares take in part of that weight.", "The empty d shell of Cs isn't projected on, so the other atoms' shares take in part of that weight.", "The d shell of Lu is wide enough to take in part of the neighbours' states, so its weight in the filled states can be too high.", "r²SCAN puts Lu's filled 4f levels too high, so their centre is too shallow.", "These states are calculated without spin–orbit coupling, which would split Cs 5p, Lu 4f, Se 4p and Te 5p.", "The remaining notes are on the crystal's structure and ground state.", "The gap in r²SCAN+rVV10 is typically 20 to 30% too narrow, by our tests.", "With spin–orbit coupling a gap in r²SCAN+rVV10 is usually too narrow, so it needn't be nearer the real one than the gap without."], "structure": {"cell": {"a": 4.24, "b": 16.427, "c": 11.061}, "sites": [["Cs", "4c", 0, 0.2676, 0.25], ["Lu", "4a", 0, 0, 0], ["Zn", "4c", 0, 0.541, 0.25], ["Te", "8f", 0, 0.3744, 0.5501], ["Se", "4c", 0, 0.9539, 0.25]], "relaxed_in": "r²SCAN+rVV10", "starting_structure": "a calculated one from the Open Quantum Materials Database"}, "values": {"filled_shells": {"Cs 5p": {"electrons_per_atom": 6.0, "centre_eV": -8.55, "lower_mark_eV": -8.8, "upper_mark_eV": -8.3}, "Lu 5d": {"electrons_per_atom": 2.0, "centre_eV": null, "lower_mark_eV": null, "upper_mark_eV": -1.2}, "Lu 4f": {"electrons_per_atom": 14.0, "centre_eV": -4.95, "lower_mark_eV": -5.0, "upper_mark_eV": -4.9}, "Zn 3d": {"electrons_per_atom": 10.0, "centre_eV": -6.98, "lower_mark_eV": -7.1, "upper_mark_eV": -6.9}, "Te 5s": {"electrons_per_atom": 1.8, "centre_eV": -10.59, "lower_mark_eV": -10.9, "upper_mark_eV": -7.9}, "Te 5p": {"electrons_per_atom": 4.8, "centre_eV": -1.84, "lower_mark_eV": -3.8, "upper_mark_eV": -0.7}, "Se 4p": {"electrons_per_atom": 5.0, "centre_eV": -2.76, "lower_mark_eV": -4.9, "upper_mark_eV": -1.2}}, "shares_within_0.3_eV_of_the_valence_band_top_percent": {"Te 5p": 84, "Se 4p": 10, "Lu 5d": 2, "Zn 3d": 1, "Lu 4f": 1, "the rest": 2}, "shares_within_0.3_eV_of_the_conduction_band_bottom_percent": {"Lu 5d": 54, "Te 5p": 10, "Se 4p": 2, "Te 5s": 1, "the rest": 33}, "shares_of_the_highest_filled_state_percent": {"Te 5p": 82, "Se 4p": 15, "Zn 3d": 1, "Lu 4f": 1, "the rest": 2}, "shares_of_the_lowest_empty_state_percent": {"Lu 5d": 47, "Te 5p": 8, "Se 4p": 1, "Te 5s": 1, "the rest": 42}}, "ground_state": {"method": "r²SCAN+rVV10", "program": "our DFT code", "energy_above_hull_meV_per_atom": 9, "magnetic_order": "none"}, "notes_on_the_results": {"notes": ["Part of Lu 5d lies far down, among the s bands, which pull its lower mark down to −11.0 eV, and can pull its centre too, which comes out at −3.36 eV, so neither is given as a value.", "Energies are from the valence-band top, and states are counted down to −12 eV, or −17 for Cs 5p, Lu 5d, Zn 3d, Te 5s, Te 5p and Se 4p. A shell may have gaps between its marks, so its centre is a mean and needn't be a level. Weight in a distant band can pull a mark far out, and the centre too.", "The highest energy at which Cs 5p holds most of the states is −8.27 eV, and the next band begins 1.10 eV above that."]}, "run_times": {"this_property": ["Our DFT code, r²SCAN+rVV10 single point with density of states (12 atoms, 108 k-points, 980-point k-mesh for the density of states): 89 s on 16 vCPUs (Intel Xeon)."]}}